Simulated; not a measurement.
{"formula": "Y3Mg3PdCuAu", "space_group": "P-6", "property": "Mössbauer parameters", "of": {"nucleus": "197Au"}, "method": {"name": "r²SCAN", "program": "dft", "known_error": "Those of linear gold(I) were 11 to 38% too small, and those of square-planar gold(III) up to 1.9 mm/s off, most of all where the measured one is near zero."}, "notes": ["Spin–orbit coupling is left out, which can move the gradients at and beside Au. In our tests it moved some heavy elements' by next to nothing, and Bi's in Bi₂Se₃ by over half.", "The line was fitted to shifts from −1.47 to +2.45 mm/s, so one outside that range may be further off."], "structure": {"cell": {"a": 7.593, "c": 3.941}, "sites": [["Y", "3j", 0.3266, 0.0771, 0], ["Mg", "3k", 0.0921, 0.665, 0.5], ["Pd", "1b", 0, 0, 0.5], ["Cu", "1c", "1/3", "2/3", 0], ["Au", "1f", "2/3", "1/3", 0.5]], "relaxed_in": "r²SCAN", "starting_structure": "a calculated one from the Open Quantum Materials Database"}, "values": {"sites": {"Au": {"isomer_shift_mm_per_s": null, "quadrupole_splitting_mm_per_s": 2.23, "Vzz_1e21_V_per_m2": 21.0, "asymmetry": 0, "Vzz_axis": "along c"}}}, "ground_state": {"method": "r²SCAN", "program": "dft", "energy_above_hull_meV_per_atom": 1, "magnetic_order": "none"}, "notes_on_the_results": {"notes": ["The parameters are for atoms at rest. Velocities are for the γ ray of 77.3 keV. The splitting has the sign of eQVzz, for the ground level's tabulated quadrupole moment Q of +547 mb (Stone, IAEA, INDC(NDS)-0833, 2021).", "At Au the isomer shift comes out as +6.66 mm/s.", "By Löwdin's projections in the DFT code, Au's d orbitals hold 9.62 electrons, and dxy + dx²−y² − (dxz + dyz)/2 − dz² is +0.01, with z along the axis of Vzz. These counts move charge from anions to cations, so they compare only between sites with like neighbours, and to about 0.03 electron. A positive imbalance makes Vzz more positive, but uneven p orbitals, which aren't counted, often outweigh it.", "The isomer shift is against a source in Pt, from the density at the nucleus by a straight line that is fitted to the measured shifts of 12 sites. It misses those by nearly a fifth of their range, so the shift isn't given as a value."]}, "run_times": {"this_property": ["r²SCAN single point with electric field gradients (9 atoms, 2,541 k-points): 3.1 min on 4 vCPUs (Intel Xeon).", "r²SCAN single point with electric field gradients on a coarser k-mesh as a check (9 atoms, 1,200 k-points): 36 s on 4 vCPUs (Intel Xeon).", "r²SCAN single point (9 atoms, 588 k-points): 40 s on 4 vCPUs (AMD EPYC).", "Together these used 18 vCPU-minutes."]}}